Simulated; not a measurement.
{"formula": "YFe4Ge2", "space_group": "P4_2/mnm", "property": "Bader charges", "method": {"name": "r²SCAN, with Bader's analysis of the density", "program": "our DFT code", "known_error": "In our tests on over 100 crystals, our DFT code's and VASP's mean charges of an element differed by 0.01 e in the median, and by about 0.3 e at most, in perchlorates, where our DFT code's match a calculation with all the electrons."}, "notes": ["A Bader charge is not an oxidation state: in a salt it's usually smaller, and in an alloy it also counts how the atoms share the space.", "Our own script averages the atoms' charges, and gives any maximum of the density on a bond between two like atoms of a non-metal or metalloid to those atoms.", "Electrons between the atoms, as in an electride, count as an atom's unless the density has a maximum there.", "The remaining notes are on the crystal's structure and ground state.", "r²SCAN puts the magnetic metals Cr, Fe and Co too low in energy beside many of their compounds, so one that has been made can seem unstable, most of all where that element is among its competing phases.", "r²SCAN can give a metal moments that are too large, or that the real one lacks, and can choose the wrong order."], "caution": "The crystal's structure or ground state is in some doubt; see the notes after the results.", "structure": {"cell": {"a": 7.727, "c": 3.562}, "sites": [["Y", "2a", 0, 0, 0], ["Fe", "8i", 0.1515, 0.5774, 0], ["Ge", "4f", 0.2825, 0.2825, 0]], "relaxed_in": "r²SCAN", "starting_structure": "a calculated one from the Materials Cloud three-dimensional crystals database, as copied in the data set Massive Atomic Diversity"}, "values": {"mean_charges_e": {"Y": 1.64, "Fe": 0.06, "Ge": -0.94}, "mean_basin_volumes_Å3": {"Y": 15.2, "Fe": 13.2, "Ge": 19.1}}, "ground_state": {"method": "r²SCAN", "program": "our DFT code", "energy_above_hull_meV_per_atom": 69, "magnetic_order": "ferromagnetic"}, "notes_on_the_results": {"notes": ["The remaining notes are on the crystal's structure and ground state.", "Another structure of this formula, one from the Materials Project in space group Pnnm, lies 26 meV per atom below the crystal."]}, "run_times": {"this_property": ["Our DFT code, r²SCAN single point with Bader charges (14 atoms, 400 k-points, spin-polarised): 37 s on 16 vCPUs (AMD EPYC)."]}}